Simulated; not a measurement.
{"step": "Ni(Me-amd)2* → Ni(CH3NC(CH3)NCH2)(Me-amd)* + H*", "covered_by": "H*, 18 in the cell, or 11.0 a nm²", "abbreviations": {"Me-amd": "N,N'-dimethylacetamidinate, C4H9N2"}, "face": "NiAl(110)", "about": "Part of a network of reactions for the thermal atomic layer deposition of NiAl on itself. The slab was cut from the crystal at rev-vdW-DF2's lattice (a = 2.881 Å), and is 6.2 Å thick, with its lowest 50% of atoms held and Al and Ni outermost. In rev-vdW-DF2 it had the lowest surface energy of 8 endings of 5 low-index faces that aren't polar, each in its smallest cell, at chemical potentials midway between those of the film's equilibria with its two neighbouring solids. In rev-vdW-DF2's tests of this slab with Cl, CO and an adatom, a finer k-mesh than the energies' moved an energy of adsorption by up to 0.02 eV (1.2%), a wider cell (where the site was the same) by 0.01 eV (1.1%), and more held layers by 0.04 eV (2.9%), where the percentages are of those energies' mean size.", "method": "Plane-wave PAW DFT in our DFT code. rev-vdW-DF2 made the structures and vibrations, from starts that learned potentials proposed, and r²SCAN+rVV10, optB88-vdW and RPBE are single points on those structures. optB88-vdW is close kin to rev-vdW-DF2, so their agreement shows little. RPBE has no dispersion, so it binds large fragments too weakly, to the slab and to each other. A star marks what is adsorbed. Energies are electronic, with no zero-point energy unless they say so. PET-MAD ran with D3 dispersion. The slab is Al56Ni56, with its lowest 56 atoms held, in a cell of 1.64 nm² by 25 Å, with a dipole correction. Its k-mesh is 2×2 shifted for structures and 3×3 for energies, which are extrapolated from a Gaussian smearing of 0.2 eV. Each energy had a search for lower electronic states. rev-vdW-DF2's also tested for a magnet, and the other methods have spin only where it found one. In a bond or a structure the slab's atoms are marked (s) and the layer's (l), and z is from the slab's highest atom under the layer alone. Atoms count as bonded within 1.22 times the sum of their covalent radii plus 0.1 Å, and hollows of different stacking aren't told apart. Wavenumbers are with the slab held still, so by the reduced mass the stretch of a bond to one of its atoms is too low, by up to about half where that atom is much the lighter. The layer is held still too, so the stretch of a heavy atom's bond to one of its light atoms can be several times too low. The layer's copies are spectators, and whatever the equation names is added to them. Every structure has that same count, which stay whole on the slab but are arranged anew, and its energy is taken against the layer alone, as its own search arranged it, which needn't be the lowest way. What is added can squeeze the spectators into the rest of a small cell, which can cost more than on a wide face at this coverage. Only a metal atom that is added, bare or in a complex, may bond to spectators, and not if one of its ligands is their like. Any other bond to one counts as another species, and so as another step. Whether such a layer would form, or last at a process's temperature, isn't tested here. Each reactant and product is at its lowest found, in a cell of its own with the whole layer. But Ni(Me-amd)2* was sought by landing the free molecule, so a lower form may lie behind a barrier. A path may pass through such a form, and the values still count from the given one.", "the_layer_alone_in_rev-vdW-DF2": {"copies_by_their_bonds": {"H to 1 Al and 2 Ni": 13, "H to 1 Al and 1 Ni": 3, "H to 2 Al and 1 Ni": 2}}, "search": "The learned potential PET-MAD began 18 scans and 40 guesses with the bonds half made, tried tops in 112 further arrangements of the spectators, and refined the lowest. A further search put DFT's top on the clean face among the spectators. Another search began from a low pose of Ni(Me-amd)2* that DFT had relaxed, and DFT also tried pulling that apart. DFT tried only the lowest few paths, and a lower one may exist. Moves between sites, of the spectators too, are taken to be faster than the step.", "known_errors": ["Against 15 barriers of small molecules on Ru, Rh, Ir and NiAl, derived from measurements (three are those of functionals that match molecular beams, one of them RPBE), the mean absolute error was 0.41 eV (46% of the mean size) in rev-vdW-DF2, 0.50 (55%) in r²SCAN+rVV10, 0.35 (39%) in optB88-vdW and 0.16 (18%) in RPBE. On average rev-vdW-DF2 put the 7 from the gas 0.56 eV (77%) too low, the 5 splittings on the surface 0.29 eV (31%) too low and the 3 recombinations 0.28 eV (22%) too high. In rev-vdW-DF2, 29 differences between them of over 0.2 eV (0.87 on average) were 58% off, and 86% had the right sign. So rev-vdW-DF2 missed our pass mark (0.2 eV and 25%, with differences under 50% off and 85% right in sign). RPBE met it. Trends between faces are barely tested. No measured case had a halogen, a precursor or a large ligand, or was on Mo or a silicide.", "In all 26 whole reactions that were checked against tabulated enthalpies (of metal halides, carbonyls and RuO₄), all four methods put the way from the gaseous precursor to the film too far uphill, by a mean 1.6 to 1.9 eV a molecule (47% to 57% of the mean size). Their spread doesn't show this error, and how it's shared among the steps is unknown.", "That check is of clean faces. Among spectators only two values were checked, water's binding among O on Ru and CO's barrier to burning among O on Rh (with 0.44 of a layer, against the measured 0.5), and the mean absolute error was 0.18 eV (20% of the mean size) in rev-vdW-DF2, 0.33 (37%) in r²SCAN+rVV10, 0.18 (21%) in optB88-vdW and 0.27 (30%) in RPBE. These are too few for a pass.", "A lower arrangement may exist. A fragment that is no step's reactant has seldom had such a start.", "Of 161 random states and tops on covered faces, a search twice as long from another seed found one lower by over 0.1 eV for 29 (18%), by 1.12 eV at most, and only a higher one for 25. It found one for 1 of the 2 that had none.", "In 14 random cases with no spin in the narrower cells, VASP's r²SCAN+rVV10 gave the saddles' heights over their two ends within 0.008 eV of this program's on average (1.0% of their mean size), and 0.04 eV at worst."], "outcome": "The top is a saddle that was converged on DFT's forces, with a negative curvature along its mode. DFT relaxations from its two sides gave the structures before and after it. Those could stop at 0.05 eV/Å, so either may be a shelf and no true minimum.", "top_above_the_reactants_eV": {"covered": {"r²SCAN+rVV10": 2.01, "optB88-vdW": 1.97, "RPBE": 2.05}, "clean": {"rev-vdW-DF2": 1.11, "r²SCAN+rVV10": 0.97, "optB88-vdW": 1.26, "RPBE": 1.54}}, "top_above_the_free_molecule_eV": {"covered": {"r²SCAN+rVV10": -1.4, "optB88-vdW": -1.62, "RPBE": 1.47, "signs": "differ, but only by RPBE's"}, "clean": {"rev-vdW-DF2": -2.23, "r²SCAN+rVV10": -2.48, "optB88-vdW": -2.25, "RPBE": 0.56}}, "rise_of_the_top_from_the_clean_face_eV": {"r²SCAN+rVV10": 1.08, "optB88-vdW": 0.63, "RPBE": 0.91, "signs": "agree"}, "entrance": "PET-MAD pressed the molecule through the layer onto the slab and lifted it off in several ways, and DFT relaxed only the highest point of the lowest one or two, with the height of its centre held and springs that keep its bonds from stretching far, which can raise it. A point whose layer then moved by over 0.8 Å is passed over, so the easiest way in may be lower. It lay 3.2 Å from the slab, and at -0.77 eV against the free molecule in rev-vdW-DF2. So no clear barrier over the gas was seen, but the potential may hide one further in.", "rates": {"about": "By transition-state theory, at kT/h over the highest in free energy of the top and the two sides, with no tunnelling, diffusion or count of equivalent paths. Where two fragments meet, a constant is per site, and is to be multiplied by both coverages. The adsorbate's atoms vibrate harmonically on a rigid slab, with imaginary modes and those under 50 cm⁻¹ raised to that, which understates the entropy of what is loosely bound. They leave out the layer's own vibrations and the entropy of its arrangements. The products apart have no energy here, so no rise to them is counted.", "°C": [200, 300, 400], "forward": {"rev-vdW-DF2_zero_point_change_to_the_top_eV": -0.18, "rev-vdW-DF2_prefactor_over_the_top_at_300_°C_per_s": "1.8e+12", "log10_rate_constant_per_s": {"rev-vdW-DF2": [-6.1, -2.9, -0.6], "r²SCAN+rVV10": [-7.3, -3.8, -1.4], "optB88-vdW": [-6.8, -3.4, -1.0], "RPBE": [-7.7, -4.2, -1.7], "range": [1.6, 1.3, 1.1], "range_without_RPBE": [1.2, 0.9, 0.8]}}, "from_the_gas": {"about": "Of an ideal gas that is trapped at every collision, and then either leaves or takes this step, on 15 sites a nm². It assumes a free way to where the path begins, which may be a ready hole in the layer, so the real chance may be orders of magnitude lower.", "collisions_per_site_and_s_at_10_Pa": [5300.0, 4800.0, 4500.0], "log10_chance_per_collision_if_the_way_in_is_free": {"rev-vdW-DF2": [0.0, 0.0, 0.0], "r²SCAN+rVV10": [0.0, 0.0, 0.0], "optB88-vdW": [0.0, 0.0, 0.0], "RPBE": [-24.5, -21.9, -20.0], "range": [24.5, 21.9, 20.0], "range_without_RPBE": [0.0, 0.0, 0.0]}}}, "in_rev-vdW-DF2": {"apart": {"Ni(Me-amd)2*": "Ni to 2 Al and 2 Ni; N to 1 Al (×4)", "H*": "H to 1 Al and 2 Ni"}, "along_the_path": {"before": {"eV_against_the_top_on_the_structures_mesh": -1.89, "parting_C28–H31_Å": 1.1, "bonded": "Ni to 2 Al and 2 Ni; N to 1 Al (×4)"}, "top": {"eV_against_the_top_on_the_structures_mesh": 0.0, "parting_C28–H31_Å": 2.15, "bonded": "Ni to 2 Al and 2 Ni; N to 1 Al (×4); H to 1 Ni"}, "after": {"eV_against_the_top_on_the_structures_mesh": -0.26, "parting_C28–H31_Å": 3.66, "bonded": "Ni to 2 Al and 2 Ni; N to 1 Al (×4); H to 1 Al and 1 Ni"}}, "at_the_top": {"bonds_to_the_slab_Å": {"Ni1–Ni(s)": [2.5, 2.56], "Ni1–Al(s)": [2.53, 2.6], "N6–Al(s)": [2.02], "N12–Al(s)": [2.01], "N21–Al(s)": [2.0], "N27–Al(s)": [2.06], "H31–Ni(s)": [1.55]}, "own_bonds_Å": {"Ni1–N6": 1.97, "C2–N6": 1.48, "N6–C7": 1.39, "C7–C8": 1.51, "C7–N12": 1.33, "N12–C13": 1.47, "C17–N21": 1.47, "Ni1–C22": 2.1, "N21–C22": 1.4, "C22–C23": 1.51, "C22–N27": 1.4, "N27–C28": 1.32}, "bader_charge_e": -1.81, "bader_charges_e": {"Ni1": 0.19, "C2": 0.31, "N6": -1.28, "C7": 0.92, "C8": 0.02, "N12": -1.29, "C13": 0.32, "C17": 0.31, "N21": -1.25, "C22": 0.67, "C23": 0.03, "N27": -1.34, "C28": 0.49}, "work_function_eV": {"the_layer_alone": 4.53, "with_it": 3.26}, "wavenumbers_cm-1": "439i 63 86 96 100 114 119 133 139 150 163 174 181 193 196 201 219 228 240 246 260 292 324 358 361 409 423 436 441 502 512 517 538 583 607 621 698 762 789 807 933 947 987 989 1013 1029 1068 1079 1081 1088 1090 1104 1130 1138 1224 1285 1296 1335 1348 1359 1375 1392 1399 1407 1412 1415 1424 1430 1431 1435 1437 1451 1455 1475 1488 1495 2896 2906 2908 2917 2936 2966 2969 2975 2981 3000 3004 3008 3019 3049 3063 3079 3148", "to_the_nearest_spectators_Å": ["H31–H(l) 1.75", "H31–H(l) 1.98", "H19–H(l) 2.30"]}}, "run_times": ["a search for a fragment's layers with the learned potential PET-MAD (151 atoms): 2,914 s on 16 vCPUs (AMD EPYC).", "anneals by molecular dynamics, and relaxations with a learned potential, and not DFT (130 atoms): 34 s on one shared H100.", "relaxations with a learned potential, and not DFT (130 atoms): 1 s on one shared H100.", "rev-vdW-DF2 relaxation of a slab in our DFT code, 4 runs (130 atoms): 80 to 413 s each on 16 vCPUs (AMD EPYC, Intel Xeon).", "rev-vdW-DF2 single point on a slab in our DFT code, with a search for lower electronic states, 4 runs (130 to 161 atoms): 52 to 1,575 s each on 16 vCPUs (Intel Xeon).", "a search for a fragment's poses with the learned potential PET-MAD (143 atoms): 3,121 s on 16 vCPUs (AMD EPYC).", "a search for a step's saddles with the learned potential PET-MAD, 4 runs (143 to 161 atoms): 777 to 5,924 s each on 16 vCPUs (AMD EPYC, Intel Xeon).", "a search for a fragment's poses among spectators with the learned potential PET-MAD (161 atoms): 1,813 s on 16 vCPUs (Intel Xeon).", "rev-vdW-DF2 search for a saddle and its ends in our DFT code, with the learned potential PET-MAD choosing the steps, 3 runs (161 atoms): 2,048 to 5,504 s each on 16 vCPUs (Intel Xeon).", "r²SCAN+rVV10 single point on a slab in our DFT code, with a search for lower electronic states, 2 runs (130 to 161 atoms): 376 to 482 s each on 16 vCPUs (Intel Xeon).", "optB88-vdW single point on a slab in our DFT code, with a search for lower electronic states, 2 runs (130 to 161 atoms): 109 to 144 s each on 16 vCPUs (Intel Xeon).", "RPBE single point on a slab in our DFT code, with a search for lower electronic states, 2 runs (130 to 161 atoms): 45 to 134 s each on 16 vCPUs (AMD EPYC, Intel Xeon).", "rev-vdW-DF2 force constants of an adsorbate by finite differences in our DFT code, 6 runs (161 atoms): 1,128 to 3,796 s each on 16 vCPUs (Intel Xeon)."]}